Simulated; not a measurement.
{"material": "amorphous In₈₂Zn₁₈ oxide", "family": "amorphous oxide semiconductors", "design": {"base": "In", "second": "Zn", "second_percent": 18, "third": null, "third_percent": 0, "fourth": null, "fourth_percent": 0}, "nominal_atomic_percent": {"In": 34.02, "O": 58.51, "Zn": 7.47}, "method": "One cell of this glass, which learned potentials quenched from the melt and DFT then relaxed. One cell's values scatter about the glass's. Springs kept the hot anions from pairing. So fast a quench leaves more disorder than a real glass has, and the composition may really crystallise or unmix. VASP then calculated the cells in r²SCAN+rVV10 at one k-point, without spin. A cell counts as relaxed if no force is over 0.15 eV/Å. A learned potential proposes how the ions follow a strain or a field, and directions in which it slides are pinned. That can leave one cell's modulus a fifth too high. The moduli are Voigt's averages, an upper bound. Neighbours are counted within 1.32 times the cation's usual distance to its three nearest anions, and their means are over the cations. The mean bond length averages each kind of bond's median. The formation energy is from the elements' crystals and molecules, whose runs had their own cutoff and k-meshes, with no correction. The electrons' responses are plain r²SCAN's. The spectrum is of independent electrons on a finer mesh, with the empty bands raised by HSE06's shift. Tauc's line is fitted where α is 30,000 to 200,000 per cm, and no gap is given where it ends well below the cells' lowest transitions. The index is at 633 nm, from ε∞ in a finite field, with that spectrum's dispersion.", "check_against_measurements": {"summary": "Against measurements on dense films and bulk glasses of oxides and oxynitrides, this method's mean error, and its root-mean-square error in a change, were: density 1% low and 5% (45 cases); Young's modulus 18% low and 21% (29 cases); index 1% high and 3% (34 cases); dielectric constant κ 3% low and 37% (76 cases); Tauc gap 13% low and 23% (31 cases, and 1 with no value). Over amorphous materials of all sorts, they were 1% high and 2% for 50 bond lengths, and 1% high and 13% for 53 coordination numbers. No formation energy or thermal conductivity was compared.", "properties": {"density": {"bar": "met", "least_change_taken_as_resolved": "12%"}, "Young's modulus": {"bar": "missed, with an error in a change of 21% (23% among films), against a bar of 11% and 64% for predicting no change", "least_change_taken_as_resolved": "26%"}, "refractive index": {"bar": "missed, with an error in a change of 4.1% among films, against a bar of 3.5% and 19% for predicting no change", "least_change_taken_as_resolved": "7%"}, "dielectric constant κ": {"bar": "missed, with an error in a change of 37% (45% among films), against a bar of 15% and 90% for predicting no change", "least_change_taken_as_resolved": "57%"}, "mean bond length": {"bar": "missed, with an error in a change of 2.7% among films, against a bar of 2% and 22% for predicting no change", "least_change_taken_as_resolved": "4%"}, "mean coordination number": {"bar": "missed, with an error in a change of 13% (15% among films), against a bar of 10% and 69% for predicting no change", "least_change_taken_as_resolved": "17%"}}}, "atoms_in_the_cell": {"In": 34, "O": 59, "Zn": 8}, "density_g_per_cm3": 6.776, "youngs_modulus_gpa": 109.465, "mean_coordination": 5.405, "mean_bond_length_angstrom": 2.141, "formation_energy_ev_per_atom": -1.752, "bulk_modulus_gpa": 127.907, "shear_modulus_gpa": 40.323, "failures": [], "structure_from_the_learned_potential": {"cubic_cell_side_angstrom": 10.98, "positions_angstrom": {"In": [[8.354, 7.257, 8.611], [1.283, 3.652, 10.15], [3.145, 9.662, 10.952], [8.919, 10.277, 8.045], [0.057, 10.945, 10.789], [0.303, 7.485, 9.993], [0.799, 0.021, 5.431], [0.545, 5.711, 7.252], [5.786, 6.488, 0.485], [5.625, 9.122, 8.76], [10.358, 3.128, 4.66], [10.479, 2.703, 1.668], [4.282, 8.736, 2.837], [10.089, 8.177, 5.339], [7.16, 1.242, 10.752], [5.339, 5.965, 3.883], [8.857, 4.467, 10.359], [0.623, 8.738, 2.507], [2.361, 0.942, 2.214], [8.218, 9.01, 0.379], [2.565, 6.267, 1.275], [6.428, 8.878, 5.5], [10.29, 5.884, 1.979], [1.75, 5.818, 4.242], [7.458, 3.47, 2.178], [6.199, 3.981, 8.662], [7.864, 5.373, 6.152], [6.968, 2.368, 5.312], [5.815, 0.581, 2.695], [4.344, 3.49, 0.494], [3.958, 0.323, 5.647], [3.133, 7.867, 6.525], [9.592, 2.327, 7.747], [9.045, 10.866, 3.108]], "O": [[5.906, 2.226, 1.225], [7.296, 10.64, 1.401], [5.961, 7.469, 2.454], [7.269, 4.921, 0.629], [4.621, 7.689, 5.062], [5.098, 1.721, 4.5], [10.645, 4.361, 0.397], [5.706, 1.996, 9.204], [2.499, 7.657, 3.025], [6.779, 7.895, 10.183], [4.128, 10.62, 1.739], [7.479, 8.74, 7.374], [2.702, 4.93, 7.474], [5.929, 3.751, 6.587], [4.947, 5.005, 9.996], [4.201, 10.54, 9.462], [9.848, 6.039, 9.4], [1.298, 9.574, 9.814], [10.056, 0.732, 9.1], [0.779, 4.366, 5.527], [7.166, 6.714, 4.801], [7.15, 5.717, 8.048], [1.261, 4.995, 2.445], [9.58, 6.602, 6.664], [3.075, 2.673, 10.045], [0.621, 7.329, 0.983], [5.307, 10.064, 4.121], [8.235, 9.179, 4.318], [7.24, 10.627, 9.4], [4.437, 5.271, 1.749], [9.905, 10.01, 1.338], [1.583, 10.217, 1.354], [8.038, 1.02, 6.833], [10.783, 9.836, 4.063], [1.358, 7.177, 5.718], [3.679, 4.849, 4.646], [0.26, 3.686, 8.294], [10.649, 1.503, 3.349], [2.41, 9.928, 6.511], [10.611, 7.112, 3.636], [2.073, 5.601, 10.326], [3.921, 7.84, 0.579], [8.736, 3.513, 5.928], [7.702, 1.481, 3.519], [3.262, 2.742, 2.15], [8.644, 2.396, 0.709], [9.421, 4.128, 2.96], [8.132, 3.12, 9.018], [6.31, 4.057, 3.79], [1.31, 7.405, 8.234], [9.509, 8.801, 9.619], [0.913, 1.774, 0.494], [2.402, 0.588, 4.258], [0.096, 1.784, 6.255], [3.31, 1.99, 6.991], [10.537, 9.696, 6.797], [8.699, 7.256, 1.486], [5.436, 10.394, 6.876], [4.27, 7.607, 8.219]], "Zn": [[1.617, 2.995, 6.931], [4.292, 3.285, 3.635], [7.87, 7.603, 3.147], [3.459, 5.968, 8.984], [4.013, 3.983, 6.435], [3.806, 1.374, 8.845], [1.158, 9.384, 7.925], [6.418, 0.796, 7.869]]}}, "structure_relaxed_by_dft": {"cubic_cell_side_angstrom": 10.959, "positions_angstrom": {"In": [[8.361, 7.242, 8.58], [1.276, 3.64, 10.123], [3.141, 9.651, 10.937], [8.896, 10.261, 8.025], [0.041, 10.933, 10.772], [0.319, 7.49, 9.973], [0.795, 0.028, 5.425], [0.52, 5.699, 7.265], [5.786, 6.471, 0.485], [5.618, 9.09, 8.733], [10.337, 3.126, 4.654], [10.477, 2.72, 1.671], [4.27, 8.723, 2.828], [10.071, 8.166, 5.336], [7.175, 1.263, 10.712], [5.334, 5.955, 3.871], [8.85, 4.471, 10.298], [0.605, 8.721, 2.503], [2.331, 0.95, 2.214], [8.183, 9.004, 0.365], [2.556, 6.244, 1.285], [6.42, 8.857, 5.483], [10.25, 5.873, 1.967], [1.744, 5.789, 4.25], [7.454, 3.463, 2.175], [6.181, 3.957, 8.655], [7.836, 5.357, 6.13], [6.959, 2.361, 5.305], [5.81, 0.588, 2.68], [4.337, 3.474, 0.485], [3.955, 0.317, 5.624], [3.107, 7.841, 6.506], [9.56, 2.323, 7.729], [9.029, 10.852, 3.099]], "O": [[5.909, 2.231, 1.214], [7.281, 10.632, 1.393], [5.958, 7.471, 2.441], [7.27, 4.903, 0.61], [4.607, 7.67, 5.046], [5.095, 1.723, 4.495], [10.619, 4.369, 0.391], [5.676, 1.985, 9.202], [2.486, 7.639, 3.03], [6.768, 7.864, 10.146], [4.119, 10.615, 1.725], [7.47, 8.717, 7.358], [2.675, 4.904, 7.473], [5.925, 3.751, 6.58], [4.939, 4.995, 9.98], [4.183, 10.499, 9.419], [9.882, 6.025, 9.341], [1.299, 9.574, 9.8], [10.03, 0.739, 9.086], [0.768, 4.36, 5.532], [7.155, 6.723, 4.795], [7.2, 5.658, 8.066], [1.238, 4.964, 2.451], [9.55, 6.593, 6.65], [3.066, 2.663, 10.01], [0.62, 7.306, 0.984], [5.293, 10.054, 4.111], [8.219, 9.188, 4.315], [7.23, 10.595, 9.395], [4.44, 5.262, 1.768], [9.877, 9.982, 1.333], [1.571, 10.192, 1.36], [8.002, 1.013, 6.818], [10.763, 9.824, 4.06], [1.316, 7.168, 5.704], [3.674, 4.841, 4.649], [0.231, 3.673, 8.286], [10.644, 1.499, 3.341], [2.413, 9.91, 6.484], [10.544, 7.102, 3.62], [2.073, 5.575, 10.322], [3.913, 7.814, 0.563], [8.722, 3.502, 5.937], [7.703, 1.492, 3.517], [3.26, 2.733, 2.136], [8.655, 2.374, 0.726], [9.393, 4.13, 2.971], [8.097, 3.059, 9.038], [6.319, 4.058, 3.801], [1.355, 7.394, 8.223], [9.499, 8.79, 9.599], [0.919, 1.774, 0.493], [2.394, 0.598, 4.249], [0.081, 1.779, 6.246], [3.303, 1.982, 6.959], [10.521, 9.683, 6.795], [8.665, 7.239, 1.453], [5.424, 10.359, 6.858], [4.291, 7.566, 8.171]], "Zn": [[1.609, 2.987, 6.923], [4.281, 3.281, 3.628], [7.866, 7.612, 3.133], [3.446, 5.966, 8.973], [4.003, 3.97, 6.433], [3.781, 1.355, 8.811], [1.173, 9.388, 7.917], [6.376, 0.787, 7.86]]}}, "run_times": ["melt and quench on the learned potential PET-MAD-S 1.6 (with VASP's single points, to correct its pressure), 6 runs (99 to 101 atoms): 2,306 to 6,043 s each on 16 vCPUs (AMD EPYC, Intel Xeon).", "r²SCAN+rVV10 relaxation in VASP, 6 runs (99 to 101 atoms): 840 to 9,926 s each on 16 vCPUs (AMD EPYC, Intel Xeon).", "r²SCAN response to a field in VASP, 4 runs (99 to 101 atoms): 1,650 to 4,363 s each on 16 vCPUs (AMD EPYC, Intel Xeon).", "r²SCAN+rVV10 force constants in VASP, 4 runs (99 to 101 atoms): 1,445 to 3,856 s each on 16 vCPUs (AMD EPYC, Intel Xeon).", "r²SCAN+rVV10 elastic constants in VASP, 6 runs (99 to 101 atoms): 2,291 to 9,683 s each on 16 vCPUs (AMD EPYC, Intel Xeon).", "HSE06 levels in VASP, 4 runs (99 to 101 atoms): 253 to 373 s each on 16 vCPUs (AMD EPYC, Intel Xeon).", "r²SCAN optical spectrum in VASP, 4 runs (99 to 101 atoms): 1,315 to 2,396 s each on 16 vCPUs (AMD EPYC, Intel Xeon)."]}